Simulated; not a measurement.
{"formula": "BaSnF6", "space_group": "Cmme", "property": "lattice thermal conductivity", "of": {"temperature_K": 300}, "method": {"name": "harmonic phonons by finite displacements in r²SCAN", "program": "Our DFT code for the forces and phonopy 4.13 for the interpolation, with our own scripts for the force constants and sums", "known_error": "In our tests of r²SCAN, 11 of 136 crystals with a measured structure had an imaginary mode, and in 7 crystals whose lowest mode was at 20i to 73i cm⁻¹, VASP's lay within 9 cm⁻¹ of it."}, "notes": ["The values leave out spin–orbit coupling.", "The remaining notes are on the crystal's structure and ground state.", "The gap of a halide in r²SCAN is typically 25 to 35% too narrow, by our tests."], "caution": "Some of these results are doubtful; see the notes after them.", "structure": {"cell": {"a": 7.617, "b": 11.361, "c": 5.436}, "sites": [["Ba", "4g", 0, 0.25, 0.4387], ["Sn", "4a", 0.25, 0, 0], ["F", "8m", 0, 0.0663, 0.1589], ["F", "16o", 0.195, 0.1252, 0.7551]], "relaxed_in": "r²SCAN", "starting_structure": "a calculated one from the Open Quantum Materials Database"}, "values": {"conductivity_W_per_m_K": null}, "ground_state": {"method": "r²SCAN", "program": "our DFT code", "energy_above_hull_meV_per_atom": 75, "magnetic_order": "none"}, "notes_on_the_results": {"notes": ["No conductivity was calculated, since the Boltzmann equation needs every phonon to be real.", "There are imaginary modes at 1 of the 6 wavevectors that were calculated. The lowest calculated mode is 24i cm⁻¹ at Γ. It has 95% of its kinetic energy on F. F moves furthest. So the crystal would probably distort at 0 K, unless zero-point motion prevents it. Heat can make such a structure stable, which harmonic phonons can't show.", "The remaining notes are on the crystal's structure and ground state.", "The crystal lies 75 meV per atom above another structure of this formula, one from the Materials Project in space group R-3."]}, "run_times": {"this_property": ["Our DFT code, r²SCAN single point, 15 runs (16 atoms, 64 k-points): 17 to 41 s each on 4 vCPUs (Intel Xeon), summing to 9.1 min.", "Our DFT code, r²SCAN single point, 45 runs (32 atoms, 32 k-points): 13 to 39 s each on 16 vCPUs (Intel Xeon), summing to 17 min.", "Our DFT code, r²SCAN DFPT permittivity and Born charges with their ground state (16 atoms, 48 k-points, further k-points of its own for the field's response): 11 s on 16 vCPUs (Intel Xeon).", "phonopy, phonon spectrum and thermal properties from given force constants (16 atoms): 3 s on 4 vCPUs (AMD EPYC).", "phonopy, phonon density of states from given force constants (16 atoms): 4 s on 4 vCPUs (Intel Xeon).", "Together these used 5.3 vCPU-hours."]}}